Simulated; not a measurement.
{"formula": "C14H12BrClN2O4", "space_group": "P2_1", "property": "refractive index and optical absorption", "method": {"name": "r²SCAN+rVV10 by independent particles, moved to HSE06's gap, without excitons, local fields, phonons or spin–orbit coupling", "program": "dft", "known_error": "In our tests on three crystals of molecules or rare-gas atoms the refractive index was 6 to 9% too high, partly because their relaxed cells are denser than the measured ones."}, "notes": ["The onsets rest on HSE06's gap, which is too narrow in such crystals, and leave out excitons, which lower a real edge and so take back much of that error, or reverse it. In our two tests, that gap lay 0.3 and 0.4 eV above the measured edge of absorption.", "Coordinates of k are in the reciprocal axes of the conventional cell.", "The remaining notes are on the crystal's structure and ground state.", "In a crystal of molecules, the gap in r²SCAN+rVV10 was typically 35 to 45% narrower than by G₀W₀ in our tests."], "structure": {"cell": {"a": 11.355, "b": 4.842, "c": 13.227, "beta": 92.01}, "sites": [["C", "2a", 0.0799, -0.0131, 0.4101], ["C", "2a", 0.1244, 0.2672, 0.1296], ["C", "2a", 0.1739, 0.0655, 0.0692], ["C", "2a", 0.1866, 0.1075, 0.5587], ["C", "2a", 0.1932, 0.4095, 0.2011], ["C", "2a", 0.2346, 0.1803, 0.7974], ["C", "2a", 0.27, 0.302, 0.607], ["C", "2a", 0.2894, 0.33, 0.7134], ["C", "2a", 0.2934, 0.0119, 0.0819], ["C", "2a", 0.3132, 0.3525, 0.2131], ["C", "2a", 0.3416, 0.5, 0.5677], ["C", "2a", 0.3636, 0.151, 0.1531], ["C", "2a", 0.3673, 0.6119, 0.4658], ["C", "2a", 0.3896, 0.514, 0.2872], ["H", "2a", -0.0079, 0.0007, 0.4401], ["H", "2a", 0.0314, 0.3147, 0.1203], ["H", "2a", 0.0781, 0.0555, 0.3319], ["H", "2a", 0.1137, 0.7765, 0.4174], ["H", "2a", 0.1206, 0.9542, 0.0133], ["H", "2a", 0.1536, 0.5686, 0.2467], ["H", "2a", 0.2244, 0.9614, 0.7815], ["H", "2a", 0.2844, 0.2146, 0.868], ["H", "2a", 0.3652, 0.2246, 0.4068], ["H", "2a", 0.3694, 0.7339, 0.282], ["H", "2a", 0.457, 0.1079, 0.1614], ["H", "2a", 0.4825, 0.4876, 0.2702], ["O", "2a", 0.1468, 0.9096, 0.6023], ["O", "2a", 0.1577, 0.1766, 0.4634], ["O", "2a", 0.3839, 0.8632, 0.4572], ["O", "2a", 0.3981, 0.6346, 0.6433], ["N", "2a", 0.3652, 0.5268, 0.7354], ["N", "2a", 0.3701, 0.4299, 0.3907], ["Br", "2a", 0.3654, 0.7486, 0.9972], ["Cl", "2a", 0.0886, 0.3163, 0.8153]], "relaxed_in": "r²SCAN+rVV10", "starting_structure": "a measured one from the Crystallography Open Database"}, "values": {"refractive_index_at_long_wavelengths": 1.75, "electronic_permittivity": 3.05, "refractive_index_at_589_nm": 1.79, "refractive_index_at_589_nm_by_polarisation": {"at 14° from a": 1.76, "along b": 1.78, "at 12° from c": 1.82}, "birefringence_at_long_wavelengths": 0.046, "birefringence_at_589_nm": 0.054, "abbe_number": 25, "onset_of_direct_absorption_at_1_per_μm_eV": 3.86, "onset_above_band_gap_eV": 0.0, "onset_of_direct_absorption_at_10_per_μm_eV": 4.71, "direct_absorption_at_589_nm_per_μm": 0, "efficiency_of_an_ideal_solar_cell_0.5_μm_thick_by_direct_absorption_percent": 0.1}, "ground_state": {"method": "r²SCAN+rVV10", "program": "dft", "energy_above_hull_meV_per_atom": 329, "magnetic_order": "none"}, "notes_on_the_results": {"notes": ["Every transition is moved up by 0.81 eV, which makes the least direct gap 3.86 eV, as in HSE06. That is also its band gap.", "The transition across r²SCAN+rVV10's least direct gap, at a point near k = (0.42, 0.45, −0.39), is weak: its Kane energy 2|p|²/m is 0.02 eV, as a mean over polarisations. Several states lie at each end, and the Kane energy is summed over those at one end. The first transition at that point whose mean Kane energy is 1 eV or more lies 1.34 eV higher.", "Some polarisation reaches 1 per μm at 3.86 eV, and at 4.68 eV all of them do, a spread of 0.82 eV. The first polarisation lies at 15° from c and the last perpendicular to the bc plane, 74° apart.", "Up to 11 eV, the mean ε₂, smoothed by 0.1 eV, has peaks of 3.2 at 5.4 eV, 3.7 at 5.9 eV, 1.6 at 7.0 eV and 1.6 at 8.9 eV."]}, "run_times": {"this_property": ["HSE06 single point with band energies (68 atoms, 8 k-points, bands at 7 k-points): 43 s on 32 vCPUs (AMD EPYC).", "r²SCAN+rVV10 single point with independent-particle optics (68 atoms, 30 k-points, 287 bands, k·p interpolation between the k-points): 2.2 min on 16 vCPUs (Intel Xeon).", "r²SCAN+rVV10 single point with independent-particle optics (68 atoms, 30 k-points, 1 k-point for the optics, 97 empty bands): 54 s on 16 vCPUs (AMD EPYC).", "Together these used 73 vCPU-minutes."]}}